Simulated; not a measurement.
{"formula": "SrAgZnF6", "space_group": "C2/c", "property": "altermagnetism and spin splitting", "method": {"name": "r²SCAN", "program": "dft", "known_error": "Its classing of a given order agreed with a second analysis for all 137 antiferromagnets in our tests, so it is as sure as the calculated order and structure."}, "notes": ["These values belong to the calculated collinear order, which may well not be the real one, and another order would have others.", "The remaining notes are on the crystal's structure and ground state.", "r²SCAN can choose the wrong magnetic order, or give one to a crystal that really has none."], "caution": "The crystal's structure or ground state is in some doubt; see the notes after the results.", "structure": {"cell": {"a": 5.735, "b": 9.347, "c": 10.311, "beta": 92.04}, "sites": [["Ag", "4e", 0, 0.3284, 0.25], ["Sr", "4a", 0, 0, 0], ["Zn", "4e", 0, 0.6687, 0.25], ["F", "8f", 0.14, 0.1915, 0.8702], ["F", "8f", 0.1446, 0.4977, 0.8572], ["F", "8f", 0.1912, 0.1675, 0.353]], "relaxed_in": "r²SCAN", "starting_structure": "a calculated one from the Alexandria database"}, "values": {"is_altermagnet": false, "largest_spin_moment_within_a_sphere_μB": 0.59}, "ground_state": {"method": "r²SCAN", "program": "dft", "energy_above_hull_meV_per_atom": 69, "magnetic_order": "antiferromagnetic", "kind_of_order_is_decided_in_this_method": false}, "notes_on_the_results": {"notes": ["In the calculated order, spins are parallel out to 5.74 Å, and opposed in all of the Ag–Ag pairs at 5.99 Å and in all at 6.07 Å. The real crystal's pattern can be another.", "It isn't an altermagnet, since an inversion takes one spin's atoms to the other's, which makes the two spins' bands the same at every k-point. None of the orders that were searched is one.", "The remaining notes are on the crystal's structure and ground state.", "The crystal's relaxation began in space group P-31c with 18 atoms in the primitive cell, and didn't keep that symmetry.", "The magnetic order is undecided, since the lowest states are too close to rank with confidence.", "The gap depends on the order: in r²SCAN and on the same k-points, another state, with a net moment of 1.0 μB per formula unit, has a gap that is 0.06 eV narrower.", "Without a U, the gap in r²SCAN of a compound with moments on an open d shell can be several times too narrow."]}}